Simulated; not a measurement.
{"formula": "Ti2TaNb", "space_group": "F-43m", "property": "relaxed structure and formation energy", "method": {"name": "r²SCAN", "program": "dft", "known_error": "On alloys and other crystals with few anions or none in our tests, it missed measured formation enthalpies by 0.05 eV per atom and volumes by 1.5% on average. Its competing phases and elements may have used any of our builds. Put on one zero, their energies agreed within 0.13 meV per atom in nine of ten, but about one magnetic run in fifty ended in another state."}, "notes": ["A learned potential took the relaxation's first steps, and DFT finished it. No distortion of lower symmetry was looked for, except any that an order of spins or orbitals brings, so the crystal may be unstable against one.", "The values with spin–orbit coupling rest on a further run, with no atom moved and the spins started along c. All the others leave it out.", "The hull is built from a list of measured and predicted phases of these elements, in the same method. Most of those were relaxed by a learned potential and then loosely by DFT, which in a few left the potential's cell as it was.", "In our tests the cohesive energies of 22 transition metals missed by 0.4 eV per atom on average, and a compound carries its elements' errors in proportion.", "The states at the Fermi level are averaged over about 0.1 eV.", "A label such as Ti1 counts that element's sites, in the structure's order.", "The formation energy is relative to ω-Ti (lower in r²SCAN than its usual form), bcc Ta and bcc Nb.", "Our list of phases has no other structure of this formula, so none was compared.", "r²SCAN can give a metal moments that are too large, or that the real one lacks, and can choose the wrong order."], "structure": {"cell": {"a": 6.569}, "sites": [["Ti", "4a", 0, 0, 0], ["Ti", "4c", 0.25, 0.25, 0.25], ["Ta", "4b", 0.5, 0.5, 0.5], ["Nb", "4d", 0.75, 0.75, 0.75]], "relaxed_in": "r²SCAN", "before_relaxation": {"source": "a calculated one from the Open Quantum Materials Database", "space_group": "F-43m", "cell": {"a": 6.548}, "sites": [["Ti", "4a", 0, 0, 0], ["Ti", "4c", 0.25, 0.25, 0.25], ["Ta", "4b", 0.5, 0.5, 0.5], ["Nb", "4d", 0.75, 0.75, 0.75]]}}, "values": {"formation_energy_eV_per_atom": 0.04, "energy_above_hull_meV_per_atom": 43, "cohesive_energy_eV_per_atom": 5.9, "band_gap_eV": 0.0, "states_at_fermi_level_per_eV_per_atom": 1.21, "unenhanced_sommerfeld_coefficient_mJ_per_K2_per_mol_of_atoms": 2.85, "density_g_per_cm3": 8.66, "volume_Å3_per_atom": 17.72, "magnetic_order": "ferromagnetic", "kind_of_order_is_decided_in_this_method": true, "net_moment_μB_per_formula_unit": 1.83, "formation_energy_with_spin_orbit_eV_per_atom": 0.039, "band_gap_with_spin_orbit_eV": 0.0, "states_at_fermi_level_with_spin_orbit_per_eV_per_atom": 1.23, "dimensions_of_bonding": 3, "is_polar": false, "nearest_neighbours_Å": {"Ti–Nb": 2.84, "Ti–Ta": 2.84}, "neighbours": {"Ti1": "4 Nb at 2.84 Å, 4 Ti at 2.84 Å and 6 Ta at 3.28 Å", "Ti2": "4 Ta at 2.84 Å, 4 Ti at 2.84 Å and 6 Nb at 3.28 Å", "Ta": "10 Ti (4 at 2.84 and 6 at 3.28 Å) and 4 Nb at 2.84 Å", "Nb": "10 Ti (4 at 2.84 and 6 at 3.28 Å) and 4 Ta at 2.84 Å"}, "lowest_mixture_of_other_formulas": [{"formula": "Ti", "share_of_atoms": 0.5}, {"formula": "Ta2Nb3", "space_group": "C2/m", "share_of_atoms": 0.417, "formation_energy_eV_per_atom": -0.005, "structure_is_by_analogy": true}, {"formula": "Ta", "space_group": "P-42_1m", "share_of_atoms": 0.083, "formation_energy_eV_per_atom": -0.01, "lies_below_the_elements_reference": true, "structure_is_from": "the Materials Project"}], "energy_above_that_mixture_meV_per_atom": 43}, "notes_on_the_results": {"notes": ["The relaxed crystal is itself among the listed phases, one from OQMD."]}, "run_times": {"relaxation_and_ground_state": ["The learned potential PET-MAD, first guess at the structure, which DFT may not use (4 atoms): 16 s on 4 vCPUs (AMD EPYC).", "r²SCAN single point, 7 runs: from 5 s (4 atoms, 9×9×9 k-mesh, light settings) to 34 s (8 atoms, 432 k-points, spin-polarised, light settings) on 4 vCPUs (AMD EPYC), summing to 1.8 min.", "r²SCAN single point, 3 runs (16 atoms, spin-polarised, light settings): from 19 s (6×6×6 k-mesh) to 71 s (216 k-points) on 16 vCPUs (AMD EPYC), summing to 1.9 min.", "r²SCAN relaxation (4 atoms, 8×8×8 k-mesh, spin-polarised, 4 steps): 12 s on 4 vCPUs (AMD EPYC).", "r²SCAN relaxation (4 atoms, 14×14×14 k-mesh, spin-polarised, 5 steps): 12 s on 16 vCPUs (AMD EPYC).", "r²SCAN single point (4 atoms, 9×9×9 k-mesh, spin-polarised, light settings): 22 s on 4 vCPUs (AMD EPYC).", "r²SCAN relaxation (4 atoms, 8×8×8 k-mesh, spin-polarised, 4 steps): 47 s on 4 vCPUs (AMD EPYC).", "r²SCAN relaxation (4 atoms, 14×14×14 k-mesh, spin-polarised, 4 steps): 62 s on 16 vCPUs (AMD EPYC).", "r²SCAN single point with band energies (4 atoms, 14×14×14 k-mesh, bands at 108 k-points, spin-polarised): 25 s on 4 vCPUs (AMD EPYC).", "r²SCAN single point with density of states (4 atoms, 2,000 k-points, spin-polarised): 19 s on 4 vCPUs (AMD EPYC).", "r²SCAN+SOC single point with density of states (4 atoms, 2,000 k-points): 44 s on 16 vCPUs (AMD EPYC).", "Together these used 78 vCPU-minutes."]}}